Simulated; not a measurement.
{"property": "formation energy and charge levels of a defect in a 2D semiconductor or insulator", "host": "monolayer WS₂ (2H) under 4% biaxial tension", "formula": "WS2", "defect": "an adatom of Ni", "symbol": "Ni_ad", "series": ["Adatoms on monolayer WS₂ under 4% biaxial tension, with what is put in changing", "Ni_ad in monolayer WS₂, with the biaxial strain changing"], "method": "Plane-wave PAW DFT in our DFT code, on a free-standing monolayer that repeats only in its plane, with no symmetry and no vibrations. r²SCAN+rVV10 made 104 rough relaxations in a cell of 48 sites at one k-point, from different sites, remade bonds, random moves and net spins, and from the lowest neutral shapes among 120 relaxations in the learned potential PET-MAD and in another. r²SCAN+rVV10 relaxed the lowest few at each charge in the main cell of 108 sites at Γ, and HSE06, which has no dispersion here, relaxed the lowest few of those, and each charge's shape at the next. r²SCAN+rVV10 also tried HSE06's lowest. rev-vdW-DF2 relaxed only r²SCAN+rVV10's lowest, or failing that HSE06's. Each of these three functionals has its own lattice, which is strained and held. Forces were brought under 0.025 eV/Å. The charges from −2 to +2 were tried. The screened hybrid is a single point on HSE06's structure. It is r²SCAN with a share of exact exchange that follows the sheet's calculated screening, from 6% at short range to 100% at long range. Spin–orbit coupling is only in the values that name it, which are single points with any moment along the normal. Each listed charge's lowest state in the main cell was tested by our DFT code's search for lower electronic states. A charged cell is corrected to a lone defect by our own form of the dielectric-slab correction (after Komsa and others, Phys. Rev. X 4, 031044), with r²SCAN+rVV10's static polarisabilities and the far atoms' potentials.", "lab_check_and_known_error": "This kind missed its lab check for levels, sites and ionisation energies, and passed it for the type of doping. The levels were measured by tunnelling in Mo and W dichalcogenides on substrates, while these sheets are free, and are themselves uncertain by 0.1 to 0.35 eV. With spin–orbit shifts added, HSE06's one-electron levels missed 21 measured depths by 0.30 eV on average (14% of the gap, against a mark of 10%), mostly by being shallower, and ordered 87% of clearly different pairs rightly. Its charge transition levels missed 12 by 0.29 eV (15%), the screened hybrid's by 0.27 (14%), and both ordered only 55% rightly. HSE06 had the measured type of doping in 24 of 26 cases, and the site, shape or spin in 10 of 14, some of them measured on thicker crystals, and two hosts' ionisation energies missed by 3% on average. Before doubtful measurements were set aside those were 25 of 29, 10 of 15 and, for three hosts, 6%. No formation energy was checked against a measurement. In r²SCAN+rVV10, and mostly in Mo and W dichalcogenides, a cell about twice as large moved formation energies and levels by 0.02 eV on average (under 1% of the mean energy or gap), though a shallow carrier's can move by 0.2. In that functional VASP repeated 49 formation energies to 0.02 eV on average (0.7% of their mean size), and 99 levels to under 0.01 eV (0.3% of the gap). In 59 cases from across this kind, a search with three times the starts found an HSE06 state that was over 0.1 eV lower (4% of a typical gap) at 10 of 195 charges, by up to 0.85 eV, though at none in a Mo or W dichalcogenide.", "definitions": "A defect counts as named while its guests stay near their sites and no other atom leaves its own by most of a bond. Other defects of the same atoms, such as swaps, weren't searched in full. Charge transition levels are thermodynamic, between the lowest shapes and spins found at each charge, and include the weakly screened energy of charging a sheet in vacuum. Of the band gaps, only the screened hybrid's and G₀W₀'s have that energy too, so a level just beyond another method's edge (a negative depth) can be inside a free sheet's gap. The screened hybrid's depths can be a few tenths of an eV too large, as its gap is mostly wider than G₀W₀'s and lacks spin–orbit coupling. A substrate or a dielectric would narrow the gap, and make donors and acceptors shallower. A carrier spreads over the cell if its mean weight on the outer half of the atoms is over 60% of that on all. A charge that is only such a carrier isn't counted, and a method that doesn't hold a charge has no value for its levels. A defect that is positive at mid-gap acts as a donor, and one that is negative as an acceptor, while a neutral one may still be a deep trap. There two charges are given where a level lies within 0.1 eV, and a neutral defect's spread carrier counts as given up. The screening length is 2π times the in-plane polarisability. One-electron levels are Kohn–Sham eigenvalues above that method's valence band, aligned by the far atoms with no charge correction. They're among the ten bands on either side of the last filled one, less those that spread over the cell. Without spin or spin–orbit coupling each holds two electrons. HSE06's solid reservoirs have r²SCAN+rVV10's cells, which are scaled to its own minimum unless they hold layers, chains or molecules. In a limit that is rich in one of the host's elements, the monolayer sets the other's, and no further compound is considered. A method in which the monolayer is unstable against its elements has no such limits. Heights count from the bent sheet, and nearest atoms are in Å from the defect's middle, with z along the normal. Moments are Hirshfeld's. A small v is a vacancy.", "notes": ["The functionals differ over magnetic metals, and HSE06 suits them least, so formation energies from metallic Ni are less sure, though the levels don't rest on that. In HSE06, r²SCAN+rVV10 and rev-vdW-DF2 that metal has 0.9, 0.7 and 0.6 μB, and a cohesion of 3.4, 4.8 and 4.9 eV an atom.", "At the charge +2, HSE06 didn't hold a further hole at the defect.", "In r²SCAN+rVV10 the level to the charge -1 lies well inside the conduction band, and isn't listed.", "At the charge -2, r²SCAN+rVV10 didn't hold a further electron at the defect."], "host_values": {"lattice_constants_Å": {"HSE06": [3.285], "r²SCAN+rVV10": [3.297], "rev-vdW-DF2": [3.3]}, "bonds_in_HSE06_Å": {"W–S": [2.43]}, "band_gap_eV": {"HSE06": 1.38, "screened hybrid": 1.91, "r²SCAN+rVV10": 1.02, "rev-vdW-DF2": 1.01, "r²SCAN+rVV10 with spin–orbit coupling": 0.99}, "valence_band_from_the_vacuum_eV": {"HSE06": -5.89, "screened hybrid": -6.17, "r²SCAN+rVV10": -5.69, "rev-vdW-DF2": -5.74, "r²SCAN+rVV10 with spin–orbit coupling": -5.67}, "static_screening_length_in_r²SCAN+rVV10_Å": 41.2, "formation_energy_eV_per_formula_unit": {"HSE06": -2.58, "r²SCAN+rVV10": -2.39, "rev-vdW-DF2": -2.34}}, "formation_energy_when_neutral_eV": {"from fcc Ni": {"HSE06": 1.57, "r²SCAN+rVV10": 1.71, "rev-vdW-DF2": 1.56}}, "energy_released_as_the_free_neutral_atom_joins_the_sheet_eV": {"HSE06": 1.8, "r²SCAN+rVV10": 3.14, "rev-vdW-DF2": 3.31}, "charge_with_the_Fermi_level_at_mid_gap": {"HSE06": "0", "screened hybrid": "0", "r²SCAN+rVV10": "0", "rev-vdW-DF2": "0"}, "charges_stable_within_the_gap": {"HSE06": [1, 0], "screened hybrid": [1, 0]}, "charge_transition_levels": [{"transition": "(+1/0)", "from_the_vacuum_eV": {"HSE06": -5.35, "screened hybrid": -5.9, "r²SCAN+rVV10": -5.92, "rev-vdW-DF2": -6.0, "r²SCAN+rVV10 with spin–orbit coupling": -5.91}, "above_the_valence_band_eV": {"HSE06": 0.53, "screened hybrid": 0.27, "r²SCAN+rVV10": -0.23, "rev-vdW-DF2": -0.26, "r²SCAN+rVV10 with spin–orbit coupling": -0.23}, "below_the_conduction_band_eV": {"HSE06": 0.85, "screened hybrid": 1.64, "r²SCAN+rVV10": 1.24, "rev-vdW-DF2": 1.27, "r²SCAN+rVV10 with spin–orbit coupling": 1.22}}], "agreement_of_the_methods": "HSE06, r²SCAN+rVV10 and rev-vdW-DF2 agree on the sign of the formation energy from the elements, and span 0.15 eV, or 9% of the largest. HSE06, screened hybrid, r²SCAN+rVV10 and rev-vdW-DF2 agree on its charge at mid-gap. From the vacuum, the 4 functionals' (+1/0) levels span 0.65 eV, or 47% of HSE06's gap.", "states": [{"charge": 1, "method": "HSE06", "net_spin_μB": 1, "structure": "One Ni lies 1.19 Å beyond the sheet's outer plane of atoms, in line with a site of W along the normal, with 3 S at 2.27 (×2) and 2.29 Å and 1 W at 2.72 Å.", "largest_moments_μB": ["Ni 0.96"], "Bader_charges_e": ["Ni +0.63"], "one_electron_levels_in_the_gap_eV": {"HSE06": [], "r²SCAN+rVV10 with spin–orbit coupling": ["0.16: empty"]}, "charge_correction_eV": 0.82, "nearest_atoms": ["Ni 0.00 0.00 2.73", "S -1.66 -1.01 1.55", "S 0.04 1.94 1.55", "S 1.70 -0.98 1.55", "W 0.02 -0.01 0.01"], "next_states_found": [{"higher_by_eV": {"HSE06": 0.34}, "net_spin_μB": 1, "structure": "One Ni lies 1.37 Å beyond the sheet's outer plane of atoms, in a hollow, with 3 S at 2.32 (×2) and 2.34 Å."}]}, {"charge": 0, "method": "HSE06", "net_spin_μB": 0, "structure": "One Ni lies 0.93 Å beyond the sheet's outer plane of atoms, in line with a site of W along the normal, with 3 S at 2.14 Å and 1 W at 2.48 Å.", "Bader_charges_e": ["Ni +0.29"], "one_electron_levels_in_the_gap_eV": {"HSE06": ["0.11: filled, 51% on W, 35% on S, 14% on Ni"], "r²SCAN+rVV10 with spin–orbit coupling": ["0.09 (×2): filled"]}, "nearest_atoms": ["Ni 0.00 0.00 2.46", "S 0.00 1.94 1.56", "S -1.68 -0.97 1.56", "S 1.68 -0.97 1.56", "W 0.00 0.00 -0.01"], "next_states_found": [{"higher_by_eV": {"HSE06": 0.29}, "net_spin_μB": 0, "structure": "One Ni lies 0.44 Å beyond the sheet's outer plane of atoms, in a hollow, with 3 S at 2.08 Å and 3 W at 2.73 Å."}, {"higher_by_eV": {"HSE06": 0.37}, "net_spin_μB": 2, "structure": "One Ni lies 1.16 Å beyond the sheet's outer plane of atoms, in line with a site of W along the normal, with 3 S at 2.26 (×2) and 2.29 Å and 1 W at 2.70 Å."}]}], "lowest_neutral_shapes_of_the_search": [{"method": "r²SCAN+rVV10, roughly, in the small cell", "above_the_lowest_eV": 0.0, "net_spin_μB": 0, "structure": "One Ni lies 0.91 Å beyond the sheet's outer plane of atoms, in line with a site of W along the normal, with 3 S at 2.13 Å and 1 W at 2.47 Å."}, {"method": "r²SCAN+rVV10, roughly, in the small cell", "above_the_lowest_eV": 0.23, "net_spin_μB": 0, "structure": "One Ni lies 0.35 Å beyond the sheet's outer plane of atoms, in a hollow, with 3 S at 2.07 Å and 3 W at 2.70 Å."}, {"method": "r²SCAN+rVV10, roughly, in the small cell", "above_the_lowest_eV": 1.17, "net_spin_μB": 2, "structure": "One Ni lies 0.09 Å beyond the sheet's outer plane of atoms, in a hollow, with 3 S at 2.09 Å and 3 W at 2.58 (×2) and 2.62 Å."}, {"method": "r²SCAN+rVV10, roughly, in the small cell", "above_the_lowest_eV": 1.85, "net_spin_μB": 0, "structure": "One Ni lies 1.91 Å beyond the sheet's outer plane of atoms, in line with a site of S along the normal, with 1 S at 1.93 Å."}], "run_times": ["r²SCAN+rVV10 single point in our DFT code (48 atoms): 14 s on 4 vCPUs (AMD EPYC).", "r²SCAN+rVV10 rough relaxations of the search, up to eight in turn, in our DFT code, 19 runs (49 atoms): 65 to 1,993 s each on 4 vCPUs (AMD EPYC 9755).", "relaxations with a learned potential, and not DFT (49 atoms): 3 s on one shared H100.", "relaxations with the learned potential PET-MAD, and not DFT (49 atoms): 81 s on 16 vCPUs (AMD EPYC).", "r²SCAN+rVV10 single point in our DFT code, 4 runs (108 to 109 atoms): 31 to 106 s each on 16 vCPUs (AMD EPYC, AMD EPYC 9755, Intel Xeon, Intel Xeon 6975P-C).", "r²SCAN+rVV10 relaxation in our DFT code, 12 runs (109 atoms): 66 to 399 s each on 16 vCPUs (AMD EPYC 9755, Intel Xeon 6975P-C).", "HSE06 single point in our DFT code (108 atoms): 100 s on 16 vCPUs (AMD EPYC).", "HSE06 relaxation in our DFT code, 9 runs (109 atoms): 12 to 43 s each on one H100.", "HSE06 search for a lower electronic state in our DFT code, 2 runs (109 atoms): 45 to 65 s each on one H100.", "r²SCAN+rVV10 search for a lower electronic state in our DFT code, 2 runs (109 atoms): 456 to 554 s each on 16 vCPUs (AMD EPYC 9755, Intel Xeon Platinum 8259CL).", "screened hybrid single point in our DFT code (108 atoms): 735 s on 16 vCPUs (AMD EPYC).", "screened hybrid single point with a search for a lower electronic state in our DFT code, 2 runs (109 atoms): 39 to 135 s each on one H100.", "rev-vdW-DF2 single point in our DFT code (108 atoms): 43 s on 16 vCPUs (Intel Xeon).", "rev-vdW-DF2 relaxation with a search for a lower electronic state in our DFT code, 2 runs (109 atoms): 61 to 163 s each on 16 vCPUs (Intel Xeon 6975P-C).", "r²SCAN+rVV10 spin–orbit single point in our DFT code (108 atoms): 14 s on one H100.", "r²SCAN+rVV10 spin–orbit single point with a search for a lower electronic state in our DFT code, 2 runs (109 atoms): 28 to 29 s each on one H100."]}